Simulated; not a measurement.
{"material": "PbFI on MoSTe", "family": "stacked monolayers of unlike semiconductors", "design": {"first": "MoSTe", "second": "PbFI"}, "what": "The band offsets of one monolayer on another. The barrier for an electron is the second sheet's conduction edge less the first's, and for a hole the first's valence edge less the second's. Where a sheet's two faces are of different elements, the one named last faces the other sheet. A polar sheet's free structure may be given either way up. No sheet's stability was tested. Structures are Cartesian, in Å.", "method": "Each free sheet is relaxed in r²SCAN+rVV10 within its structure type, after a rough relaxation in PBEsol. Its band edges against the vacuum are HSE06's, with r²SCAN's shift by spin–orbit coupling. A slightly strained common cell, relaxed in r²SCAN+rVV10, adds the dipole that joining makes. It stands for a twisted or incommensurate stack, on which the spacing and binding depend. The sheets' mixing of states and screening of each other are left out, as are excitons, and an alloy is one ordered cell. All is in VASP, without spin polarisation.", "check_against_measurements": {"summary": "No barrier for electrons was scored against a measurement in this family. Five between dichalcogenides of Mo, W or Pt were missed by 0.07 eV on average (Baranowski 2017, Li 2021, Catanzaro 2023, Zhao 2024, Zhang 2025). The one that was found for another sheet, from MoS₂ into BN, is converted from two measurements for holes that disagree (Xing 2020, Huberich 2026), and the calculation is 1.3 eV under their mean. The barrier for holes failed its check, mostly through doubtful measurements that it missed by up to 2.8 eV, as from WSe₂ into SnS₂ (Zribi 2019). It was 0.4 to 0.5 eV too small into BN from three dichalcogenides (Ulstrup 2019, Sushko 2020, Magorrian 2022), and 0.4 too large from MoSe₂ into PbI₂ (Xiao 2020). From WS₂ into GaS it is 0.97 eV, against 0.58 for stoichiometric GaS and 0.92 for a sulphur-poor film (Lu 2021). The least change below is a guess from those misses. No binding energy was checked.", "properties": {"barrier for electrons": {"bar": "unchecked", "least_change_taken_as_resolved": "0.6 eV"}}, "failed": {"barrier for holes": "an error in a change of 1.12 eV, against a bar of 0.35 and 1.07 for predicting no change, mostly through three doubtful measurements among nine"}}, "first": {"name": "MoSTe", "formula": "MoTeS", "structure_type": "trigonal prisms, like MoS₂", "edges_against_the_facing_vacuum_eV": {"r2SCAN": {"valence": -4.525, "conduction": -3.407}, "HSE06": {"valence": -4.752, "conduction": -3.243}, "HSE06_with_spin_orbit_shift": {"valence": -4.738, "conduction": -3.248}}, "edges_in_this_cell's_zone": ["0.06 Å⁻¹ from Γ", "K"], "gap_eV": 1.49, "least_direct_gap_eV": 1.747, "vacuum_rise_from_far_to_facing_side_eV": -1.564, "before_relaxing": {"symbols": ["S", "Mo", "Te"], "cell": [[3.1571, 0.0, 0.0], [-1.57855, 2.734129, 0.0], [0.0, 0.0, 17.622371]], "positions": [[-0.0, 1.822753, 7.0], [0.0, 0.0, 8.576602], [-0.0, 1.822753, 10.622371]]}, "relaxed": {"symbols": ["S", "Mo", "Te"], "cell": [[3.353592, 0.0, 0.0], [-1.676796, 2.904296, 0.0], [0.0, 0.0, 17.358721]], "positions": [[-0.0, 1.936197, 7.0], [-0.0, 0.0, 8.468787], [-0.0, 1.936197, 10.358721]]}}, "second": {"name": "PbFI", "formula": "PbIF", "structure_type": "square, like PbFCl", "edges_against_the_facing_vacuum_eV": {"r2SCAN": {"valence": -6.856, "conduction": -4.096}, "HSE06": {"valence": -7.173, "conduction": -3.957}, "HSE06_with_spin_orbit_shift": {"valence": -6.892, "conduction": -4.119}}, "edges_in_this_cell's_zone": ["0.31 Å⁻¹ from Γ", "Γ"], "gap_eV": 2.774, "least_direct_gap_eV": 3.157, "vacuum_rise_from_far_to_facing_side_eV": 0.0, "before_relaxing": {"symbols": ["I", "Pb", "F", "F", "Pb", "I"], "cell": [[3.944, 0.0, 0.0], [0.0, 3.944, 0.0], [0.0, 0.0, 20.2392]], "positions": [[0.0, 1.972, 7.0], [1.972, 0.0, 8.89], [0.0, 0.0, 10.1196], [1.972, 1.972, 10.1196], [0.0, 1.972, 11.3492], [1.972, 0.0, 13.2392]]}, "relaxed": {"symbols": ["I", "Pb", "F", "F", "Pb", "I"], "cell": [[4.173174, 0.0, 0.0], [0.0, 4.173174, 0.0], [0.0, 0.0, 20.123695]], "positions": [[0.0, 2.086587, 7.0], [2.086587, 0.0, 8.608933], [0.0, 0.0, 10.061847], [2.086587, 2.086587, 10.061847], [0.0, 2.086587, 11.514761], [2.086587, 0.0, 13.123695]]}}, "alignment": "type II, with electrons in PbFI and holes in MoSTe, 0.59 eV apart", "barriers_from_first_into_second_eV": {"electron": -0.899, "hole": 2.183}, "stack": {"principal_strains": [[-0.0022, -0.0208], [0.0222, 0.0023]], "spacing_A": 3.919, "rigid_binding_meV_per_A2": 12.99, "rise_of_second_sheet_by_the_dipole_eV": -0.028, "before_relaxing": {"symbols": ["S", "Mo", "Te", "S", "Mo", "Te", "S", "Mo", "Te", "S", "Mo", "Te", "S", "Mo", "Te", "S", "Mo", "Te", "S", "Mo", "Te", "S", "Mo", "Te", "S", "Mo", "Te", "S", "Mo", "Te", "S", "Mo", "Te", "S", "Mo", "Te", "S", "Mo", "Te", "S", "Mo", "Te", "S", "Mo", "Te", "I", "Pb", "F", "F", "Pb", "I", "I", "Pb", "F", "F", "Pb", "I", "I", "Pb", "F", "F", "Pb", "I", "I", "Pb", "F", "F", "Pb", "I", "I", "Pb", "F", "F", "Pb", "I", "I", "Pb", "F", "F", "Pb", "I", "I", "Pb", "F", "F", "Pb", "I", "I", "Pb", "F", "F", "Pb", "I"], "cell": [[11.948401, 0.0, 0.0], [-0.235316, 11.946084, 0.0], [0.0, 0.0, 27.109416]], "positions": [[4.320358, 9.822336, 7.0], [2.966612, 11.149678, 8.468787], [4.320358, 9.822336, 10.358721], [7.522286, 9.02593, 7.0], [6.16854, 10.353273, 8.468787], [7.522286, 9.02593, 10.358721], [10.724214, 8.229525, 7.0], [9.370468, 9.556867, 8.468787], [10.724214, 8.229525, 10.358721], [1.977741, 7.433119, 7.0], [0.623995, 8.760462, 8.468787], [1.977741, 7.433119, 10.358721], [5.179669, 6.636714, 7.0], [3.825923, 7.964056, 8.468787], [5.179669, 6.636714, 10.358721], [8.381597, 5.840308, 7.0], [7.027851, 7.16765, 8.468787], [8.381597, 5.840308, 10.358721], [11.583525, 5.043902, 7.0], [10.229779, 6.371245, 8.468787], [11.583525, 5.043902, 10.358721], [2.837052, 4.247497, 7.0], [1.483306, 5.574839, 8.468787], [2.837052, 4.247497, 10.358721], [6.03898, 3.451091, 7.0], [4.685234, 4.778434, 8.468787], [6.03898, 3.451091, 10.358721], [9.240908, 2.654686, 7.0], [7.887162, 3.982028, 8.468787], [9.240908, 2.654686, 10.358721], [0.494435, 1.85828, 7.0], [11.08909, 3.185622, 8.468787], [0.494435, 1.85828, 10.358721], [3.696363, 1.061874, 7.0], [2.342617, 2.389217, 8.468787], [3.696363, 1.061874, 10.358721], [6.898291, 0.265469, 7.0], [5.544545, 1.592811, 8.468787], [6.898291, 0.265469, 10.358721], [9.864903, 11.415147, 7.0], [8.746473, 0.796406, 8.468787], [9.864903, 11.415147, 10.358721], [1.11843, 10.618741, 7.0], [0.0, 0.0, 8.468787], [1.11843, 10.618741, 10.358721], [10.617779, 7.636302, 20.109416], [7.630678, 7.636302, 18.500483], [9.094814, 9.129563, 17.047569], [9.153643, 6.143042, 17.047569], [10.617779, 7.636302, 15.594655], [7.630678, 7.636302, 13.985721], [4.643578, 7.636302, 20.109416], [1.656478, 7.636302, 18.500483], [3.120613, 9.129563, 17.047569], [3.179442, 6.143042, 17.047569], [4.643578, 7.636302, 15.594655], [1.656478, 7.636302, 13.985721], [7.689507, 4.649781, 20.109416], [4.702407, 4.649781, 18.500483], [6.166543, 6.143042, 17.047569], [6.225372, 3.156521, 17.047569], [7.689507, 4.649781, 15.594655], [4.702407, 4.649781, 13.985721], [10.735437, 1.66326, 20.109416], [7.748336, 1.66326, 18.500483], [9.212472, 3.156521, 17.047569], [9.271301, 0.17, 17.047569], [10.735437, 1.66326, 15.594655], [7.748336, 1.66326, 13.985721], [1.715307, 4.649781, 20.109416], [10.676608, 4.649781, 18.500483], [0.192342, 6.143042, 17.047569], [0.251171, 3.156521, 17.047569], [1.715307, 4.649781, 15.594655], [10.676608, 4.649781, 13.985721], [4.761236, 1.66326, 20.109416], [1.774136, 1.66326, 18.500483], [3.238271, 3.156521, 17.047569], [3.2971, 0.17, 17.047569], [4.761236, 1.66326, 15.594655], [1.774136, 1.66326, 13.985721], [7.571849, 10.622823, 20.109416], [4.584749, 10.622823, 18.500483], [6.284201, 0.17, 17.047569], [6.107714, 9.129563, 17.047569], [7.571849, 10.622823, 15.594655], [4.584749, 10.622823, 13.985721], [1.597649, 10.622823, 20.109416], [10.55895, 10.622823, 18.500483], [0.31, 0.17, 17.047569], [0.133513, 9.129563, 17.047569], [1.597649, 10.622823, 15.594655], [10.55895, 10.622823, 13.985721]]}, "relaxed": {"symbols": ["S", "Mo", "Te", "S", "Mo", "Te", "S", "Mo", "Te", "S", "Mo", "Te", "S", "Mo", "Te", "S", "Mo", "Te", "S", "Mo", "Te", "S", "Mo", "Te", "S", "Mo", "Te", "S", "Mo", "Te", "S", "Mo", "Te", "S", "Mo", "Te", "S", "Mo", "Te", "S", "Mo", "Te", "S", "Mo", "Te", "I", "Pb", "F", "F", "Pb", "I", "I", "Pb", "F", "F", "Pb", "I", "I", "Pb", "F", "F", "Pb", "I", "I", "Pb", "F", "F", "Pb", "I", "I", "Pb", "F", "F", "Pb", "I", "I", "Pb", "F", "F", "Pb", "I", "I", "Pb", "F", "F", "Pb", "I", "I", "Pb", "F", "F", "Pb", "I"], "cell": [[11.948401, 0.0, 0.0], [-0.235316, 11.946084, 0.0], [0.0, 0.0, 27.357636]], "positions": [[4.321948, 9.824624, 7.001391], [2.960439, 11.154381, 8.491131], [4.320049, 9.811328, 10.380618], [7.528437, 9.021216, 7.009186], [6.166074, 10.357604, 8.482648], [7.523955, 9.033126, 10.397303], [10.725542, 8.229895, 7.011227], [9.369151, 9.560271, 8.492167], [10.726272, 8.227236, 10.408081], [1.976198, 7.433009, 7.0], [0.618019, 8.767226, 8.490941], [1.986332, 7.42789, 10.373526], [5.18974, 6.62717, 7.00975], [3.827444, 7.963474, 8.47537], [5.180623, 6.640196, 10.404649], [8.382249, 5.84069, 7.011193], [7.02648, 7.170846, 8.496628], [8.384699, 5.837096, 10.403749], [11.582079, 5.04405, 7.000599], [10.225409, 6.377694, 8.490496], [11.59439, 5.04693, 10.384208], [2.845899, 4.238569, 7.009588], [1.483363, 5.574208, 8.477013], [2.832803, 4.246368, 10.404278], [6.038307, 3.451607, 7.012085], [4.682578, 4.780927, 8.498949], [6.043112, 3.447237, 10.401494], [9.240424, 2.655454, 7.006834], [7.883869, 3.986707, 8.491134], [9.245653, 2.656813, 10.39772], [0.497374, 1.855668, 7.009778], [11.084565, 3.19091, 8.484852], [0.487627, 1.858451, 10.396512], [3.695586, 1.061814, 7.012754], [2.339124, 2.391255, 8.496232], [3.701069, 1.059288, 10.404982], [6.898984, 0.266857, 7.003004], [5.540331, 1.59636, 8.490507], [6.895862, 0.259755, 10.395514], [9.866707, 11.415213, 7.009337], [8.739421, 0.803808, 8.487818], [9.861096, 11.420538, 10.391463], [1.119636, 10.618069, 7.01121], [-0.002651, 0.002923, 8.491821], [1.120671, 10.61752, 10.408351], [10.617424, 7.636439, 20.357349], [7.63113, 7.637104, 18.775017], [9.095131, 9.126669, 17.326915], [9.152818, 6.139992, 17.338279], [10.616815, 7.63943, 15.911313], [7.626353, 7.628095, 14.309608], [4.643133, 7.636503, 20.357232], [1.656419, 7.637627, 18.773837], [3.122061, 9.127527, 17.328049], [3.180561, 6.139126, 17.336208], [4.645869, 7.634548, 15.91142], [1.648178, 7.641311, 14.33521], [7.689049, 4.650057, 20.357636], [4.703214, 4.650215, 18.775084], [6.165295, 6.142157, 17.327212], [6.225365, 3.15398, 17.338092], [7.689101, 4.652015, 15.908063], [4.700408, 4.652925, 14.30229], [10.735302, 1.663086, 20.357307], [7.74759, 1.665303, 18.774182], [9.214136, 3.15182, 17.328415], [9.271253, 0.167326, 17.336002], [10.733091, 1.666248, 15.910724], [7.748974, 1.664851, 14.304532], [1.714867, 4.649877, 20.357232], [10.676093, 4.651451, 18.774073], [0.192753, 6.139326, 17.328285], [0.251413, 3.153184, 17.336177], [1.717189, 4.648713, 15.911305], [10.663732, 4.643049, 14.317546], [4.760695, 1.663435, 20.357584], [1.774325, 1.664265, 18.774916], [3.238022, 3.156188, 17.327222], [3.297373, 0.168099, 17.338425], [4.75922, 1.664084, 15.908681], [1.783324, 1.665553, 14.312171], [7.571708, 10.622728, 20.35729], [4.584351, 10.624386, 18.774019], [6.287011, 0.166929, 17.328476], [6.108426, 9.12635, 17.336209], [7.569879, 10.62498, 15.910827], [4.589712, 10.636267, 14.322398], [1.597242, 10.622892, 20.357316], [10.558804, 10.624216, 18.774669], [0.311262, 0.16764, 17.326849], [0.133058, 9.127243, 17.338756], [1.595187, 10.624607, 15.911827], [10.565727, 10.613569, 14.319039]]}}, "run_times": ["r²SCAN+rVV10 relaxation of a free sheet in VASP, on 10×10 k-points (3 atoms): 472 s on 16 vCPUs (Intel Xeon).", "r²SCAN and HSE06 bands of a free sheet in VASP, on 18×18 k-points (3 atoms): 262 s on 16 vCPUs (Intel Xeon).", "r²SCAN bands of a free sheet with spin–orbit coupling in VASP, on 36×36 k-points (3 atoms): 470 s on 16 vCPUs (Intel Xeon).", "r²SCAN+rVV10 relaxation of a free sheet in VASP, on 8×8 k-points (6 atoms): 1,431 s on 16 vCPUs (AMD EPYC).", "r²SCAN and HSE06 bands of a free sheet in VASP, on 12×12 k-points (6 atoms): 859 s on 16 vCPUs (AMD EPYC).", "r²SCAN bands of a free sheet with spin–orbit coupling in VASP, on 24×24 k-points (6 atoms): 965 s on 16 vCPUs (AMD EPYC).", "r²SCAN+rVV10 search for the stack's spacing in VASP, on 2×2 k-points (93 atoms): 2,414 s on 60 vCPUs (AMD EPYC).", "r²SCAN+rVV10 relaxation of the stack in VASP, on 2×2 k-points (93 atoms): 2,087 s on 60 vCPUs (Intel Xeon).", "r²SCAN+rVV10 energy and dipole of the stack in VASP, on 2×2 k-points (93 atoms): 1,151 s on 60 vCPUs (Intel Xeon).", "r²SCAN+rVV10 energy and dipole of the stack's lower sheet in VASP, on 2×2 k-points (45 atoms): 640 s on 60 vCPUs (AMD EPYC).", "r²SCAN+rVV10 energy and dipole of the stack's upper sheet in VASP, on 2×2 k-points (48 atoms): 796 s on 60 vCPUs (AMD EPYC)."]}